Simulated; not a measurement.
{"formula": "Ag7PdF12", "space_group": "R-3", "property": "Bader charges", "method": {"name": "r²SCAN, with Bader's analysis of the density", "program": "our DFT code", "known_error": "In our tests on over 100 crystals, our DFT code's and VASP's mean charges of an element differed by 0.01 e in the median, and by about 0.3 e at most, in perchlorates, where our DFT code's match a calculation with all the electrons."}, "notes": ["Sites are numbered by element in the order of the structure's list, and are given only where an element's atoms differ by 0.05 e or more.", "A Bader charge is not an oxidation state: in a salt it's usually smaller, and in an alloy it also counts how the atoms share the space.", "Our own script averages the atoms' charges, and gives any maximum of the density on a bond between two like atoms of a non-metal or metalloid to those atoms.", "Electrons between the atoms, as in an electride, count as an atom's unless the density has a maximum there.", "The remaining notes are on the crystal's structure and ground state.", "Without a U, r²SCAN can turn an insulating oxide or halide with moments into a metal.", "r²SCAN can give a metal moments that are too large, or that the real one lacks, and can choose the wrong order."], "caution": "The crystal's structure or ground state is in some doubt; see the notes after the results.", "structure": {"cell": {"a": 12.529, "c": 6.579}, "sites": [["Ag", "3a", 0, 0, 0], ["Ag", "18f", 0.0092, 0.4338, 0.8221], ["Pd", "3b", 0, 0, 0.5], ["F", "18f", -0.0072, 0.1204, 0.3202], ["F", "18f", 0.0545, 0.6241, 0.7901]], "relaxed_in": "r²SCAN", "starting_structure": "a calculated one from the Alexandria database"}, "values": {"mean_charges_e": {"Ag": 0.88, "Pd": 1.75, "F": -0.66}, "charges_of_unlike_sites_e": {"Ag1": 0.83, "Ag2": 0.88, "F1": -0.62, "F2": -0.69}, "mean_basin_volumes_Å3": {"Ag": 18.1, "Pd": 10.9, "F": 13.4}}, "ground_state": {"method": "r²SCAN", "program": "our DFT code", "energy_above_hull_meV_per_atom": 67, "magnetic_order": "ferromagnetic", "kind_of_order_is_decided_in_this_method": false}, "notes_on_the_results": {"notes": ["The remaining notes are on the crystal's structure and ground state.", "The magnetic order is undecided, since the lowest states are too close to rank with confidence.", "The ground state's Fermi level lies about 0.3 eV below a gap of about 0.4 eV, with 1 hole between them for every 20 atoms."]}, "run_times": {"this_property": ["Our DFT code, r²SCAN single point with Bader charges (20 atoms, 320 k-points, spin-polarised): 65 s on 16 vCPUs (AMD EPYC)."]}}